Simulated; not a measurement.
{"formula": "Cr2S3", "space_group": "P-31c", "property": "phonon spectrum", "method": {"name": "harmonic phonons by finite displacements in r²SCAN", "program": "The DFT code for the forces and phonopy 4.13 for the interpolation, with our own scripts for the force constants and sums", "known_error": "In our tests of r²SCAN on magnetic insulators, mostly with a U, the highest optical frequency at Γ, without any longitudinal shift, was typically 1% from the measured one and at worst 35% (17 crystals), and the entropy, which lacks the spins' part, up to 22% too low (4)."}, "notes": ["The force constants are from frozen waves at 4 distinct wavevectors, on a superlattice that is at least 11 Å across.", "Its magnetic state has less symmetry than its space group, as has any distortion that comes with it, which can split modes, and where it makes two kinds of one named point, the softer is listed.", "The sums over the modes are given whether or not the crystal survives to each temperature, and leave out anharmonicity, thermal expansion and the spins' part.", "The forces are those of its calculated ferrimagnetic order at 0 K.", "An instability between the calculated wavevectors could be missed, as could a weak one to a uniform strain.", "The Debye temperature is that of a Debye spectrum with the same mean frequency, and can lie far from the usual one, which rests on the sound waves.", "The dispersion's lines are in the reciprocal axes of the conventional cell, and run from Γ up to the wave that doubles the primitive cell. A point with * is interpolated, which is least sure for the lowest branches, and can make a real mode imaginary. The moments make some equivalent directions unlike. Each line is only one of those, and its indices don't say which. Without the LO–TO splitting, its longitudinal modes may be too low at ζ = 0, and any interpolated point is less sure.", "The remaining notes are on the crystal's structure and ground state.", "r²SCAN can choose the wrong magnetic order, or give one to a crystal that really has none."], "caution": "Some of these results are doubtful; see the notes after them.", "structure": {"cell": {"a": 5.953, "c": 11.265}, "sites": [["Cr", "2b", 0, 0, 0], ["Cr", "2c", "1/3", "2/3", 0.25], ["Cr", "4f", "1/3", "2/3", 0.5127], ["S", "12i", 0.0158, 0.343, 0.1193]], "relaxed_in": "r²SCAN", "starting_structure": "a calculated one from the Materials Project"}, "values": {"has_imaginary_modes": false, "highest_frequency_cm-1": 393, "optical_frequencies_at_gamma_cm-1": [81, 81, 122, 162, 162, 166, 166, 169, 176, 179, 184, 184, 188, 198, 198, 207, 207, 222, 222, 224, 227, 252, 252, 254, 254, 268, 268, 272, 272, 284, 285, 293, 298, 304, 306, 306, 314, 320, 321, 321, 329, 329, 335, 337, 337, 344, 344, 346, 346, 351, 351, 355, 355, 359, 365, 378, 389], "frequencies_at_zone_boundary_cm-1": {"A": [54, 54, 55, 55, 79, 80, 160, 160, 164, 164, 170, 176, 180, 187, 196, 196, 199, 199, 209, 209, 210, 210, 237, 239, 251, 251, 259, 259, 268, 268, 268, 268, 287, 290, 292, 292, 310, 311, 313, 313, 314, 314, 325, 326, 330, 330, 337, 337, 345, 345, 345, 345, 351, 351, 355, 355, 373, 373, 386, 388], "L": [97, 97, 117, 118, 126, 126, 142, 146, 147, 148, 156, 159, 164, 165, 167, 170, 193, 194, 203, 204, 208, 212, 230, 231, 240, 251, 256, 260, 264, 274, 278, 288, 290, 297, 297, 298, 302, 308, 312, 314, 318, 321, 323, 324, 331, 332, 334, 339, 344, 347, 350, 351, 352, 356, 359, 360, 361, 366, 376, 380], "M": [99, 107, 112, 117, 122, 123, 141, 143, 147, 150, 155, 158, 158, 169, 171, 174, 190, 190, 204, 204, 211, 219, 220, 236, 239, 249, 256, 262, 264, 275, 280, 289, 290, 295, 298, 299, 304, 306, 307, 314, 316, 318, 321, 327, 333, 333, 336, 340, 344, 347, 350, 353, 354, 355, 357, 358, 360, 363, 380, 381]}, "dispersion_cm-1": {"(ζ, 0, 0)": {"ζ = 0": [0, 0, 0, 81, 81, 122, 162, 162, 166, 166, 169, 176, 179, 184, 184, 188, 198, 198, 207, 207, 222, 222, 224, 227, 252, 252, 254, 254, 268, 268, 272, 272, 284, 285, 293, 298, 304, 306, 306, 314, 320, 321, 321, 329, 329, 335, 337, 337, 344, 344, 346, 346, 351, 351, 355, 355, 359, 365, 378, 389], "ζ = 1/4*": [56, 69, 95, 101, 105, 109, 146, 151, 155, 157, 164, 170, 176, 181, 185, 188, 190, 192, 199, 206, 213, 216, 225, 231, 241, 248, 253, 257, 263, 271, 275, 283, 291, 293, 298, 301, 304, 309, 314, 314, 317, 320, 325, 328, 331, 331, 336, 339, 343, 346, 347, 349, 351, 352, 355, 358, 361, 369, 371, 383], "ζ = 1/2": [99, 107, 112, 117, 122, 123, 141, 143, 147, 150, 155, 158, 158, 169, 171, 174, 190, 190, 204, 204, 211, 219, 220, 236, 239, 249, 256, 262, 264, 275, 280, 289, 290, 295, 298, 299, 304, 306, 307, 314, 316, 318, 321, 327, 333, 333, 336, 340, 344, 347, 350, 353, 354, 355, 357, 358, 360, 363, 380, 381]}, "(ζ, ζ, 0)": {"ζ = 0": [0, 0, 0, 81, 81, 122, 162, 162, 166, 166, 169, 176, 179, 184, 184, 188, 198, 198, 207, 207, 222, 222, 224, 227, 252, 252, 254, 254, 268, 268, 272, 272, 284, 285, 293, 298, 304, 306, 306, 314, 320, 321, 321, 329, 329, 335, 337, 337, 344, 344, 346, 346, 351, 351, 355, 355, 359, 365, 378, 389], "ζ = 1/3*": [114, 119, 119, 126, 126, 131, 132, 132, 132, 149, 149, 165, 165, 166, 174, 179, 182, 182, 189, 203, 203, 229, 230, 230, 254, 259, 259, 265, 269, 271, 271, 274, 290, 290, 296, 296, 305, 305, 313, 313, 313, 319, 322, 322, 331, 331, 334, 342, 344, 348, 348, 350, 356, 356, 360, 361, 361, 367, 382, 382], "ζ = 1/2": [99, 107, 112, 117, 122, 123, 141, 143, 147, 150, 155, 158, 158, 169, 171, 174, 190, 190, 204, 204, 211, 219, 220, 236, 239, 249, 256, 262, 264, 275, 280, 289, 290, 295, 298, 299, 304, 306, 307, 314, 316, 318, 321, 327, 333, 333, 336, 340, 344, 347, 350, 353, 354, 355, 357, 358, 360, 363, 380, 381]}, "(0, 0, ζ)": {"ζ = 0": [0, 0, 0, 81, 81, 122, 162, 162, 166, 166, 169, 176, 179, 184, 184, 188, 198, 198, 207, 207, 222, 222, 224, 227, 252, 252, 254, 254, 268, 268, 272, 272, 284, 285, 293, 298, 304, 306, 306, 314, 320, 321, 321, 329, 329, 335, 337, 337, 344, 344, 346, 346, 351, 351, 355, 355, 359, 365, 378, 389], "ζ = 1/4*": [29, 29, 43, 74, 74, 108, 161, 161, 165, 165, 169, 177, 179, 188, 190, 190, 198, 198, 207, 207, 218, 218, 231, 233, 251, 251, 257, 257, 267, 267, 271, 271, 286, 287, 292, 295, 307, 309, 309, 313, 319, 319, 321, 330, 330, 332, 337, 337, 344, 344, 346, 346, 351, 351, 355, 355, 364, 373, 376, 393], "ζ = 1/2": [54, 54, 55, 55, 79, 80, 160, 160, 164, 164, 170, 176, 180, 187, 196, 196, 199, 199, 209, 209, 210, 210, 237, 239, 251, 251, 259, 259, 268, 268, 268, 268, 287, 290, 292, 292, 310, 311, 313, 313, 314, 314, 325, 326, 330, 330, 337, 337, 345, 345, 345, 345, 351, 351, 355, 355, 373, 373, 386, 388]}}, "density_of_states": {"bin_width_cm-1": 20, "percent_of_modes": [0, 0, 0, 1, 2, 3, 4, 7, 7, 6, 6, 4, 6, 6, 7, 10, 10, 14, 6, 1]}, "mean_frequency_cm-1": 256, "mean_frequency_by_element_cm-1": {"Cr": 227, "S": 275}, "debye_temperature_of_the_mean_frequency_K": 491, "widest_gap_cm-1": 0, "zero_point_energy_meV_per_atom": 47.6, "vibrational_free_energy_meV_per_atom": {"50 K": 47, "100 K": 46, "200 K": 36, "298 K": 16, "600 K": -85, "1000 K": -276}, "vibrational_entropy_J_per_K_mol_atoms": {"50 K": 1.0, "100 K": 5.0, "200 K": 15.1, "298 K": 23.2, "600 K": 39.4, "1000 K": 51.9}, "isochoric_heat_capacity_J_per_K_mol_atoms": {"50 K": 2.7, "100 K": 9.9, "200 K": 18.7, "298 K": 21.8, "600 K": 24.1, "1000 K": 24.6}, "isochoric_specific_heat_at_298_K_J_per_g_K": 0.544, "mean_on_site_force_constant_N_per_m": {"Cr": 180, "S": 155}, "rms_displacement_along_one_axis_at_298_K_Å": {"Cr": 0.072, "S": 0.076}, "rms_displacement_along_one_axis_at_0_K_Å": {"Cr": 0.041, "S": 0.047}, "rms_displacement_by_axis_at_298_K_Å": {"Cr": {"c": 0.073, "perpendicular to c": 0.072}, "S": {"c": 0.08, "perpendicular to c": 0.074}}}, "measured": ["Measured on Cr2S3 (R-3): highest zone-centre phonon 363.5 cm⁻¹ (powder, Raman)."], "ground_state": {"method": "r²SCAN", "program": "dft", "energy_above_hull_meV_per_atom": 0, "magnetic_order": "ferrimagnetic", "kind_of_order_is_decided_in_this_method": false}, "notes_on_the_results": {"notes": ["No Born charges could be had, so the LO–TO splitting is left out near Γ, and the top of each band of modes may be too low. So may the highest frequency, and any gap between the bands may be too wide or not be real.", "The zone's boundary is listed only where a wave doubles the cell. The softest mode there has 52% of its kinetic energy on Cr and 48% on S, and moves the atoms mostly perpendicular to c.", "The spectrum has no gap wider than 6 cm⁻¹.", "The remaining notes are on the crystal's structure and ground state.", "The magnetic order is undecided, since the lowest states are too close to rank with confidence.", "In its magnetic order, a distortion shifts atoms by up to 0.04 Å, which is averaged out in the structure that is given.", "Without a U, the gap in r²SCAN of a compound with moments on an open d shell can be several times too narrow."]}, "run_times": {"this_property": ["r²SCAN single point, 96 runs (spin-polarised): from 21 s (20 atoms, 192 k-points) to 5.7 min (40 atoms, 96 k-points) on 16 vCPUs (AMD EPYC), summing to 5.2 h.", "PBEsol+U single point, 12 runs (20 atoms, 32 k-points, spin-polarised): from 11 s (light settings) to 60 s on 4 vCPUs (AMD EPYC), summing to 7.4 min.", "PBEsol+U single point, 2 runs (20 atoms, spin-polarised): 12 s (150 k-points) and 19 s (192 k-points) on 16 vCPUs (AMD EPYC).", "PBEsol+U search for the lowest filling of the orbitals, 2 runs (20 atoms, 9 k-points, spin-polarised, light settings): 8 s each on 4 vCPUs (AMD EPYC).", "PBEsol+U relaxation (20 atoms, 75 k-points, spin-polarised, 6 steps): 17 s on 16 vCPUs (AMD EPYC).", "PBEsol+U single point with band energies, 2 runs (20 atoms, 150 k-points, spin-polarised): 13 s (bands at 3 k-points) and 31 s (bands at 69 k-points) on 16 vCPUs (AMD EPYC).", "PBEsol+U DFPT permittivity and Born charges with their ground state, 2 runs (20 atoms, spin-polarised): 11 min (150 k-points, 600-point k-mesh for the field's response in a reduced basis) and 50 min (576 k-points) on 32 vCPUs.", "phonopy, phonon spectrum and thermal properties from given force constants (20 atoms): 3 s on 4 vCPUs (AMD EPYC).", "phonopy, phonon density of states from given force constants (20 atoms): 2 s on 4 vCPUs (AMD EPYC).", "phonopy, phonon dispersion from given force constants (20 atoms): 2 s on 4 vCPUs (AMD EPYC).", "Together these used 117 vCPU-hours."]}}